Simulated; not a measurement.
{"fragment": "TiBr4", "formula": "TiBr4", "face": "TiN(100)", "about": "Part of a network of reactions for the thermal atomic layer deposition of TiN on itself. The slab was cut from the crystal at rev-vdW-DF2's lattice (a = 4.230 Å), and is 6.4 Å thick, with its lowest 50% of atoms held and N and Ti outermost. In rev-vdW-DF2 it had the lowest surface energy of 6 endings with the film's own formula, of 6 low-index faces that aren't polar, each in its smallest cell. In rev-vdW-DF2's tests of this slab with Cl, CO and an adatom, a finer k-mesh than the energies' moved an energy of adsorption by up to 0.03 eV (1.4%), a wider cell (where the site was the same) by 0.010 eV (0.5%), and more held layers by 0.12 eV (6.2%), where the percentages are of those energies' mean size. Its low work function can bring the program's warning of density in the vacuum, but 7.5 Å more vacuum moved the energies of NH₃, NH₂ and Br by under 0.001 eV (0.1% of their binding). Vibrations are taken on a rigid slab, so by the reduced mass the stretch of a bond to one of its N, other than H's, can be a quarter or more too low.", "method": "Plane-wave PAW DFT. rev-vdW-DF2 made the structures and vibrations, from starts that learned potentials proposed, and r²SCAN+rVV10, optB88-vdW and RPBE are single points on those structures. optB88-vdW is close kin to rev-vdW-DF2, so their agreement shows little, and RPBE has no dispersion, so it binds large fragments too weakly. A star marks what is adsorbed. Each fragment is alone in its cell on a clean face, where a film that grows is crowded and rough. Energies are electronic, with no zero-point energy unless they say so. The slab is Ti48N48, with its lowest 48 atoms held, in a cell of 1.07 nm² by 25 Å, with a dipole correction. Its k-mesh is 2×2 shifted for structures and 3×3 for energies, which are extrapolated from a Gaussian smearing of 0.2 eV. Each energy had a search for lower electronic states. rev-vdW-DF2's also tested for a magnet, and the other methods have spin only where it found one. Free molecules and solids were relaxed in rev-vdW-DF2 too, in cells and meshes of their own, and each method has one cutoff for them and the slab. Atoms count as bonded within 1.22 times the sum of their covalent radii plus 0.1 Å, and hollows of different stacking aren't told apart. Wavenumbers are with the slab held still, so by the reduced mass the stretch of a bond to one of its atoms is too low, by up to about half where that atom is much the lighter.", "search": "The learned potential PET-MAD relaxed 112 starts, which were made by bringing the free molecule down onto the face, and as that could put its centre on the slab, 72 more that were docked. It then tried 96 changes to the lowest. Another learned potential relaxed 144 more starts. DFT relaxed 2 of the proposed structures.", "known_errors": ["Against 9 binding energies of H, O and small molecules on Ru, Rh and Ir, derived from measurements, the mean absolute error was 0.33 eV (29% of the mean size) in rev-vdW-DF2, 0.49 (43%) in r²SCAN+rVV10, 0.33 (29%) in optB88-vdW and 0.29 (25%) in RPBE. In rev-vdW-DF2, all of them were too strong. RPBE's error is mostly that of NH₃ and two alkanes, which it binds too weakly or not at all. In rev-vdW-DF2, 7 differences between them of over 0.2 eV (0.61 on average) were 25% off, and 100% had the right sign. So rev-vdW-DF2 missed our pass mark (0.2 eV and 25%, with differences under 50% off and 85% right in sign). Trends between faces are barely tested. No measured case had a halogen, a precursor or a large ligand, or was on Mo or a compound.", "In all 26 whole reactions that were checked against tabulated enthalpies (of metal halides, carbonyls and RuO₄), all four methods put the way from the gaseous precursor to the film too far uphill, by a mean 1.6 to 1.9 eV a molecule (47% to 57% of the mean size). Their spread doesn't show this error, and how it's shared among the steps is unknown.", "A random 75 early fragments were searched again, about three times as hard and from another seed. In rev-vdW-DF2 that found a state over 0.1 eV lower (3% of a mean formation energy) in 6 of them, by at most 0.8 eV. The larger ones among them had had about 50 to 65 starts on PET-MAD, where later ones have 112."], "adsorption_energy_eV": {"reaction": "TiBr4(g) → TiBr4*", "rev-vdW-DF2": -3.78, "r²SCAN+rVV10": -4.34, "optB88-vdW": -3.94, "RPBE": -1.94, "range": "2.40 eV, 69% of their mean size (0.56 eV without RPBE)", "signs": "agree"}, "formation_energy_eV": {"reaction": "Ti(solid) + 4 HBr(g) → TiBr4* + 2 H2(g)", "rev-vdW-DF2": -8.67, "r²SCAN+rVV10": -9.51, "optB88-vdW": -9.1, "RPBE": -6.7, "range": "2.81 eV, 33% of their mean size (0.84 eV without RPBE)", "signs": "agree"}, "desorption": {"about": "Whole, by detailed balance with an ideal gas, assuming that every collision sticks with no barrier, on 15 sites a nm². It may react sooner. The adsorbate's atoms vibrate harmonically on a rigid slab, with imaginary modes and those under 50 cm⁻¹ raised to that, which understates the entropy of what is loosely bound.", "°C": [200, 300, 400], "rev-vdW-DF2_zero_point_change_on_adsorbing_eV": 0.02, "free_energy_of_adsorption_at_10_Pa_eV": {"rev-vdW-DF2": [-2.35, -2.07, -1.79], "r²SCAN+rVV10": [-2.91, -2.63, -2.34], "optB88-vdW": [-2.51, -2.23, -1.95], "RPBE": [-0.51, -0.22, 0.06]}, "log10_rate_constant_per_s": {"rev-vdW-DF2": [-21.4, -14.6, -9.8], "r²SCAN+rVV10": [-27.4, -19.5, -14.0], "optB88-vdW": [-23.1, -16.0, -11.0], "RPBE": [-1.8, 1.6, 4.0], "range": [25.6, 21.1, 18.0], "range_without_RPBE": [6.0, 4.9, 4.2]}}, "in_rev-vdW-DF2": {"bonded": "Ti to 1 N and 4 Ti; Br to 1 Ti (×4)", "bonds_to_the_slab_Å": {"Ti1–N(s)": [1.96], "Ti1–Ti(s)": [3.04, 3.04, 3.04, 3.04], "Br2–Ti(s)": [2.67], "Br3–Ti(s)": [2.67], "Br4–Ti(s)": [2.67], "Br5–Ti(s)": [2.67]}, "own_bonds_Å": {"Ti1–Br2": 2.54, "Ti1–Br3": 2.54, "Ti1–Br4": 2.54, "Ti1–Br5": 2.54}, "bader_charge_e": -0.8, "bader_charges_e": {"Ti1": 1.6, "Br2": -0.6, "Br3": -0.6, "Br4": -0.6, "Br5": -0.6}, "work_function_eV": {"clean": 3.17, "with_it": 4.41}, "d_band_centre_of_the_bonded_atoms_when_clean_eV": 0.79, "largest_move_of_a_slab_atom_Å": 0.2, "wavenumbers_cm-1": "48 55 55 103 106 107 107 119 119 122 150 162 272 272 322", "structure_Å": "Ti1 0.00 0.00 2.09; Br2 -2.43 -0.49 2.63; Br3 -0.49 2.43 2.63; Br4 0.49 -2.43 2.63; Br5 2.43 0.49 2.63; Ti(s) -2.15 -0.43 -0.02; Ti(s) -0.43 2.15 -0.02; Ti(s) 2.15 0.43 -0.02; Ti(s) 0.43 -2.15 -0.02; N(s) 0.00 0.00 0.12"}, "run_times": ["a search for a fragment's poses with the learned potential PET-MAD (101 atoms): 668 s on 16 vCPUs (AMD EPYC).", "relaxations with a learned potential, and not DFT (101 atoms): 26 s on one shared H100.", "rev-vdW-DF2 relaxation of a slab, 3 runs (96 to 101 atoms): 72 to 543 s each on 16 vCPUs (AMD EPYC, Intel Xeon).", "rev-vdW-DF2 single point on a slab, with a search for lower electronic states, 3 runs (96 to 101 atoms): 53 to 402 s each on 16 vCPUs (AMD EPYC, Intel Xeon).", "r²SCAN+rVV10 single point on a slab, with a search for lower electronic states, 2 runs (96 to 101 atoms): 141 to 506 s each on 16 vCPUs (AMD EPYC, Intel Xeon).", "optB88-vdW single point on a slab, with a search for lower electronic states, 2 runs (96 to 101 atoms): 53 to 66 s each on 16 vCPUs (AMD EPYC).", "RPBE single point on a slab, with a search for lower electronic states, 2 runs (96 to 101 atoms): 91 to 125 s each on 16 vCPUs (Intel Xeon).", "rev-vdW-DF2 force constants of an adsorbate by finite differences in the DFT code (101 atoms): 1,159 s on 16 vCPUs (Intel Xeon)."]}